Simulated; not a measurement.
{"formula": "SrCa2SnBr8", "space_group": "P2/m", "property": "band gap", "method": {"name": "HSE06, without phonons or spin–orbit coupling, but for the values that name the coupling", "program": "dft", "known_error": "In our tests on 31 oxides and halides of Zn, Cd, Ga, In, Ge, Sn or Sb, HSE06's gap was nearly always narrower than the measured one, by 0.55 eV on average."}, "notes": ["The change that spin–orbit coupling makes to the gap is from HSE06 made self-consistent with it.", "Coordinates of k are in the reciprocal axes of the conventional cell."], "structure": {"cell": {"a": 6.623, "b": 8.79, "c": 6.993, "beta": 89.93}, "sites": [["Sr", "1a", 0, 0, 0], ["Ca", "2l", 0.5, 0.252, 0.5], ["Sn", "1b", 0, 0.5, 0], ["Br", "2m", 0.2617, 0, 0.3558], ["Br", "2n", 0.2573, 0.5, 0.3515], ["Br", "4o", 0.2564, 0.2545, 0.8427]], "relaxed_in": "r²SCAN+rVV10", "starting_structure": "a calculated one from the Alexandria database"}, "values": {"band_gap_eV": 3.99, "gap_type": "direct", "valence_top_at": "zone-boundary point k = (0.5, 0.5, 0)", "conduction_bottom_at": "zone-boundary point k = (0.5, 0.5, 0)", "least_direct_gap_eV": 3.99, "band_gap_with_spin_orbit_eV": 3.86, "gap_type_with_spin_orbit": "indirect, but nearly direct", "least_direct_gap_with_spin_orbit_eV": 3.88}, "ground_state": {"method": "r²SCAN+rVV10", "program": "dft", "energy_above_hull_meV_per_atom": 35, "band_gap_eV": 3.48, "band_gap_with_spin_orbit_eV": 3.35, "magnetic_order": "none"}, "run_times": {"this_property": ["HSE06 single point with band energies, 2 runs (12 atoms): 13 s (12 k-points, bands at 2 k-points) and 19 s (16 k-points, bands at 5 k-points) on 16 vCPUs (Intel Xeon).", "HSE06+SOC single point with band energies (12 atoms, 12 k-points, bands at 2 k-points): 83 s on 16 vCPUs (Intel Xeon).", "Together these used 31 vCPU-minutes."]}}